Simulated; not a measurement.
{"formula": "Ba2Ag8Se7", "space_group": "Pmn2_1", "property": "electric field gradients and quadrupole couplings", "method": {"name": "r²SCAN", "program": "dft", "known_error": "In our tests on 74 crystals, 83 quadrupole couplings of various elements lay typically 10% from the measured ones, and within 25% four times in five, though small ones can be far off."}, "notes": ["The gradients are for atoms at rest. Vzz is the tensor's principal value of largest size. A coupling is the size of eQVzz/h, for the isotope's tabulated quadrupole moment Q (Stone, IAEA, INDC(NDS)-0833, 2021). A site's number counts its element's sites in the structure's order.", "The remaining notes are on the crystal's structure and ground state.", "r²SCAN puts Cu's and Ag's filled d levels too high, so such a compound's gap is typically 0.6 to 1.1 eV too narrow, and can close."], "caution": "Some of these results are doubtful; see the notes after them.", "values": {"sites": {"Ag1": {"Vzz_1e21_V_per_m2": -14.4, "asymmetry": 0.07}, "Ag2": {"Vzz_1e21_V_per_m2": -9.5, "asymmetry": 0.83}, "Ag3": {"Vzz_1e21_V_per_m2": 12.2, "asymmetry": 0.43}, "Ag4": {"Vzz_1e21_V_per_m2": 10.7, "asymmetry": 0.33}, "Ag5": {"Vzz_1e21_V_per_m2": -13.1, "asymmetry": 0.23}, "Ba": {"Vzz_1e21_V_per_m2": -2.4, "asymmetry": 0.77, "Vzz_axis": "at 73° to its shortest bond (to Se)", "isotope": "137Ba", "quadrupole_coupling_size_MHz": 13.7, "highest_NQR_line_MHz": 7.5}, "Se1": {"Vzz_1e21_V_per_m2": 54.8, "asymmetry": 0.11}, "Se2": {"Vzz_1e21_V_per_m2": 52.7, "asymmetry": 0.13}, "Se3": {"Vzz_1e21_V_per_m2": -6.98, "asymmetry": 0.15}, "Se4": {"Vzz_1e21_V_per_m2": 4.91, "asymmetry": 0.39}, "Se5": {"Vzz_1e21_V_per_m2": -12.6, "asymmetry": 0.38}}}, "structure": {"cell": {"a": 16.35, "b": 11.359, "c": 4.524}, "sites": [["Ag", "2a", 0, 0.0765, 0], ["Ag", "2a", 0, 0.6879, 0.1223], ["Ag", "4b", 0.1045, 0.9805, 0.4897], ["Ag", "4b", 0.1462, 0.7149, 0.4759], ["Ag", "4b", 0.2118, 0.8689, 0.9825], ["Ba", "4b", 0.1357, 0.3787, 0.9885], ["Se", "2a", 0, 0.286, 0.4804], ["Se", "2a", 0, 0.5028, 0.5044], ["Se", "2a", 0, 0.8074, 0.6361], ["Se", "4b", 0.1569, 0.0811, 0.0024], ["Se", "4b", 0.2193, 0.644, 0.9869]], "relaxed_in": "r²SCAN", "starting_structure": "a guess, made by putting other elements into another crystal's structure, and relaxing or resizing it with learned potentials"}, "ground_state": {"method": "r²SCAN", "program": "dft", "energy_above_hull_meV_per_atom": 0, "magnetic_order": "none"}, "notes_on_the_results": {"notes": ["Where the asymmetry is near 1, Vzz's sign and axis say little."]}, "run_times": {"this_property": ["r²SCAN single point with electric field gradients (34 atoms, 48 k-points): 39 s on 16 vCPUs (AMD EPYC)."]}}